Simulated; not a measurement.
{"formula": "Ag6Au2Ga", "space_group": "C2/m", "property": "plasma frequency and Fermi velocity", "method": {"name": "r²SCAN", "program": "The DFT code and BoltzTraP2 26.3.1", "known_error": "In our tests on 28 metals, its plasma frequencies missed the measured ones by 13% in the median and were mostly too high, most of all in the magnets Fe and FeSn, at 1.7 and 2.6 times the measured."}, "notes": ["BoltzTraP2 interpolated the bands from 9528 irreducible k-points. The sums over the Fermi surface are at 300 K, without spin–orbit coupling. The plasma frequency is Drude's, unscreened. All electrons are taken to have one mean free path λ, which isn't calculated. Correlations that make electrons heavier are left out."], "values": {"plasma_frequency_eV": 7.05, "rms_fermi_velocity_1e5_m_per_s": 11.4, "resistivity_times_mean_free_path_1e-16_ohm_m2": 11.8, "lowest_plasma_frequency_eV": 6.71, "highest_plasma_frequency_eV": 7.37, "resistivity_times_mean_free_path_along_best_axis_1e-16_ohm_m2": 10.1, "resistivity_times_mean_free_path_along_worst_axis_1e-16_ohm_m2": 13.5}, "structure": {"cell": {"a": 7.403, "b": 14.309, "c": 2.991, "beta": 99.93}, "sites": [["Ag", "4i", 0.3317, 0, 0.1761], ["Ag", "8j", 0.1615, 0.3303, 0.3175], ["Au", "4g", 0, 0.1528, 0], ["Ga", "2c", 0, 0, 0.5]], "relaxed_in": "r²SCAN", "starting_structure": "a calculated one from the Alexandria database"}, "ground_state": {"method": "r²SCAN", "program": "dft", "energy_above_hull_meV_per_atom": 61, "magnetic_order": "none"}, "notes_on_the_results": {"notes": ["The plasma frequency is 7.37 eV along c, 7.05 along b and 6.71 normal to the bc plane, with a root mean square of 7.05. On their own k-mesh, these sums have 0.25 states per eV and atom at the Fermi level.", "The resistivity times λ is 10.1 × 10⁻¹⁶ Ω m² along c, 12.3 along b and 13.5 normal to the bc plane, with a harmonic mean of 11.8."]}, "run_times": {"this_property": ["r²SCAN single point with band energies, 23 runs (9 atoms, 320 k-points): from 14 s (bands at 546 k-points) to 31 s (bands at 819 k-points) on 16 vCPUs (AMD EPYC), summing to 8.3 min.", "BoltzTraP2, band interpolation and Boltzmann transport, 3 runs (9 atoms): from 10 s (6 bands, 153 irreducible k-points) to 16 s (6 bands, 1,092 irreducible k-points) on 4 vCPUs, summing to 39 s.", "BoltzTraP2, band interpolation and Boltzmann transport, 2 runs (9 atoms): 37 s (7 bands, 3,274 irreducible k-points) and 5.3 min (6 bands, 9,528 irreducible k-points) on 32 vCPUs.", "Together these used 5.4 vCPU-hours."]}}